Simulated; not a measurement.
{"formula": "TaB2", "space_group": "P6/mmm", "property": "sound speeds, the Debye temperature, and rough estimates of the thermal conductivity", "method": {"name": "Christoffel's equation for sound, starting from the crystal as relaxed in BLYP", "program": "dft", "run_in": "BLYP", "by_quantity": ["Debye temperature, longitudinal speed of sound, transverse speed of sound: BLYP, from the elastic constants"], "in_general": "The elastic constants, from strained cells in the ground state's own method, give the speeds and the Debye temperature. Cahill's model gives the conductivity of a glass, and Slack's formula a rough one for the crystal, with no scattering calculated and the anharmonicity guessed from Poisson's ratio. In our test on 51 measured crystals, with r²SCAN's elastic constants, Slack's was typically off by a factor of 2.6, either way. The ground state's own program gives the stresses. Our own scripts fit the elastic constants to them, and apply the published formulas."}, "values": {"longitudinal_sound_speed_of_a_polycrystal_in_km/s": 6.44, "shear_sound_speed_of_a_polycrystal_in_km/s": 3.67, "Debye_mean_of_the_sound_speeds_in_km/s": 4.06, "highest_sound_speed_in_any_direction_in_km/s": 6.79, "lowest_sound_speed_in_any_direction_in_km/s": 3.08, "acoustic_impedance_of_a_polycrystal_in_MRayl": 76.1, "Debye_temperature_from_the_elastic_constants_in_K": 570, "least_lattice_thermal_conductivity_at_300_K_by_Cahill's_model_in_W/(m_K)": 1.38, "lattice_thermal_conductivity_at_300_K_by_Slack's_formula_in_W/(m_K)": null}, "structure": {"cell": {"a": 3.104, "c": 3.416}, "sites": [["Ta", "1a", 0, 0, 0], ["B", "2d", "1/3", "2/3", 0.5]], "relaxed_in": "BLYP", "starting_structure": "a measured one from the Crystallography Open Database"}, "notes_on_the_results": {"notes": ["Sound, from the elastic constants by the DFT code's BLYP: in a polycrystal 6.44 km/s lengthwise and 3.67 in shear, from a bulk modulus of 278 GPa, a shear modulus of 159 GPa and a density of 11.80 g/cm³. Its acoustic impedance is 76.1 MRayl.", "The three waves' speeds in km/s are 6.79, 4.19 and 3.75 along a; 5.43, 3.75 and 3.75 along c. Over all directions they range from 3.08 to 6.79.", "Debye temperature: 570 K, from a mean speed of 4.06 km/s, which is over the single crystal's directions and weights the slowest waves most.", "Cahill's model gives 1.38 W/(m K) at 300 K for the conductivity that its lattice would have as a glass, which is roughly the least that it could have.", "In BLYP it is a metal, whose electrons carry and scatter heat, so Slack's estimate is left out."]}, "run_times": {"this_calculation": ["BLYP relaxation in a fixed cell for the elastic constants, 2 runs (3 atoms, 12,672 k-points, 1 step): 5 to 12 s each on 4 vCPUs (Intel Xeon).", "BLYP relaxation in a fixed cell for the elastic constants, 2 runs (3 atoms, 12,672 k-points, 3 steps): 33 to 35 s each on 16 vCPUs (Intel Xeon).", "Together these used 19 vCPU-minutes."]}}